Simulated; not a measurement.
{"formula": "SrZrO3", "space_group": "Pnma", "property": "Seebeck coefficient against doping and temperature", "of": {"carriers": "holes"}, "method": {"name": "Boltzmann equation at a constant relaxation time, on HSE06's bands with spin–orbit coupling, as our own script fitted them to its levels and r²SCAN's", "program": "The DFT code and BoltzTraP2 26.3.1", "known_error": "In our only tests with gaps over 1 eV in r²SCAN, on three oxides and TiCoSb, whose gaps reach 2.2 eV, it fell short of all 14 measured coefficients, typically by a third. Our checks add no k-points between the lines that a note describes, so a value can occasionally be off by several times what they show, above all where many bands cross near an edge, as in a supercell."}, "notes": ["Each mass is that of one parabolic band with as many holes and the same conductivity or Seebeck coefficient.", "The values without an axis are for grains of all orientations side by side.", "While one sign of carrier conducts, the coefficient depends on how the relaxation time changes with energy, and not on its length. The second set of values has scattering in proportion to the density of states, which in doped crystals missed measurements by more, nearly always falling short, and sometimes had the wrong sign.", "Doping only moves the Fermi level in the static crystal's bands, which is crude at 10²¹ per cm³. Phonon drag and polarons are left out, and whether the crystal can be so doped or so heated isn't calculated.", "The remaining notes are on the crystal's structure and ground state.", "The gap in r²SCAN is typically 20 to 30% too narrow, by our tests."], "caution": "Some of these results are doubtful; see the notes after them.", "structure": {"cell": {"a": 5.84, "b": 8.209, "c": 5.793}, "sites": [["Sr", "4c", 0.0306, 0.25, 0.4933], ["Zr", "4a", 0, 0, 0], ["O", "4c", 0.4812, 0.25, 0.5745], ["O", "8d", 0.2145, 0.5393, 0.7143]], "relaxed_in": "r²SCAN", "starting_structure": "a measured one from the Crystallography Open Database"}, "values": {"net_doping_per_cm3": [1e+18, 1e+19, 1e+20, 1e+21], "seebeck_coefficient_microvolt_per_K": {"300 K": [792, 594, 396, 203], "600 K": [864, 665, 467, 270], "900 K": [904, 706, 508, 310]}, "seebeck_coefficient_with_scattering_by_density_of_states_microvolt_per_K": {"300 K": [754, 556, 359, 171], "600 K": [837, 638, 440, 246], "900 K": [883, 685, 486, 290]}, "seebeck_coefficient_by_axis_microvolt_per_K": {"a": {"300 K": [null, null, null, 213], "600 K": [875, 677, 479, 281], "900 K": [914, 716, 518, 320]}, "b": {"300 K": [null, null, null, null], "600 K": [null, null, null, 274], "900 K": [906, 708, 510, 312]}, "c": {"300 K": [779, 581, 383, 190], "600 K": [850, 652, 454, 257], "900 K": [892, 694, 496, 299]}}, "conductivity_over_relaxation_time_1e18_per_ohm_m_s": {"300 K": [null, null, null, 6.9], "600 K": [0.0063, 0.063, 0.63, 6.2], "900 K": [0.0058, 0.058, 0.58, 5.7]}, "conductivity_over_relaxation_time_by_axis_1e18_per_ohm_m_s": {"a": {"300 K": [null, null, null, 5.8], "600 K": [0.0056, 0.056, 0.56, 5.6], "900 K": [0.0054, 0.054, 0.54, 5.3]}, "b": {"300 K": [null, null, null, null], "600 K": [null, null, null, 6.7], "900 K": [0.0062, 0.062, 0.62, 6.2]}, "c": {"300 K": [0.0083, 0.083, 0.82, 7.8], "600 K": [0.0067, 0.067, 0.66, 6.4], "900 K": [0.0057, 0.057, 0.57, 5.6]}}, "fermi_level_below_the_valence_band_top_eV": {"300 K": [-0.18, -0.12, -0.06, 0.01], "600 K": [-0.41, -0.29, -0.17, -0.04], "900 K": [-0.65, -0.47, -0.29, -0.11]}, "conductivity_mass_in_electron_masses": {"300 K": [null, null, null, 4.1], "600 K": [4.5, 4.5, 4.5, 4.5], "900 K": [4.9, 4.9, 4.9, 4.9]}, "seebeck_mass_in_electron_masses": {"300 K": [10, 10, 10, 9.8], "600 K": [8.8, 8.8, 8.8, 8.6], "900 K": [8.0, 8.0, 8.0, 7.9]}, "highest_power_factor_over_relaxation_time_1e10_W_per_m_K2_s": {"300 K": null, "600 K": 45, "900 K": 55}, "doping_at_that_power_factor_per_cm3": {"300 K": null, "600 K": 1e+21, "900 K": 1e+21}, "seebeck_coefficient_at_that_power_factor_microvolt_per_K": {"300 K": null, "600 K": 270, "900 K": 310}, "gap_of_these_bands_eV": 5.3}, "ground_state": {"method": "r²SCAN", "program": "dft", "energy_above_hull_meV_per_atom": 0, "magnetic_order": "none"}, "notes_on_the_results": {"notes": ["The bands are r²SCAN's, corrected by a fit to HSE06's own levels at 38 k-points. Near the edges the fit misses a point that is left out of it by about 4 meV, on average.", "The bands have a gap of 5.30 eV, against a gap of 4.28 eV in r²SCAN with spin–orbit coupling.", "Within 0.3 eV of their top, the valence bands have maxima at the zone-boundary point k = (0.5, 0, 0.5) (one valley, shared by 2 bands), at a point near k = (0, 0.06, 0.12) (one valley, 0.02 eV lower), at the zone-boundary point k = (0, 0.5, 0) (one valley, 0.07 eV lower), at Γ (one valley, 0.13 eV lower) and further off at other points. Here k is in the reciprocal axes of the conventional cell. Valleys with a barrier of under 15 meV between them count as one. Where two bands cross, the interpolation can make the crossing look like a valley.", "The sums count the calculated bands' states within 1.2 eV of the band edges, with BoltzTraP2's limit on the Fermi function's argument (fd._FD_XMAX) set to 60. For the second set, our script finds the mean squared velocity at each energy in bins of 0.005 meV, on up to eight randomly shifted k-meshes.", "BoltzTraP2 interpolated the bands from 621 k-points that symmetry leaves distinct, and misses further points near the edges by about 2 meV. The crystal's lattice planes lie up to 8.2 Å apart, so each k-point near a band edge was put on a line of 12 across the zone, at right angles to those planes. As a check, the sums were repeated with lines of half as many, and with a Fourier series that is smoother from one line to the next, each time with other random shifts. That changes the given tables of Seebeck coefficients and conductivities by 5% or less, with a coefficient's size taken as at least 86 μV/K and at most 500. Any that it changes by over 5%, or doesn't give, is null, as is an axis's coefficient wherever its conductivity is. So is any mass or power factor that rests on one, or itself changes by over 10%, or whose best doping isn't settled.", "The highest power factor is sought among the dopings of 10¹⁷ to 10²¹ per cm³ that give the coefficient the carriers' own sign, and leave the Fermi level within 0.5 eV of the gap. At 600 and 900 K it is still rising at one of those limits."]}, "run_times": {"this_property": ["r²SCAN+SOC single point with band energies, 12 runs (20 atoms, 36 k-points): from 22 s (bands at 8 k-points) to 7.1 min (bands at 83 k-points) on 16 vCPUs, summing to 31 min.", "Gaussian-process model of a hybrid's correction to the bands, 3 runs: 2 s each on 4 vCPUs (Intel Xeon), summing to 6 s.", "HSE06+SOC single point with band energies, 3 runs (20 atoms, 18 k-points, light settings): from 5.9 min (bands at 9 k-points) to 18 min (bands at 12 k-points) on 32 vCPUs (AMD EPYC), summing to 30 min.", "BoltzTraP2, band interpolation and Boltzmann transport, 3 runs (20 atoms, 22 bands): from 34 s (621 irreducible k-points) to 42 s (397 irreducible k-points) on 4 vCPUs (AMD EPYC), summing to 1.9 min.", "BoltzTraP2, band interpolation and search for valleys (20 atoms, 22 bands, 213 irreducible k-points): 3 s on 4 vCPUs (AMD EPYC).", "Together these used 24 vCPU-hours."]}}